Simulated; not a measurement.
{"material": "amorphous SiO₂/largely crystalline HfO₂ with an oxide layer of 75% Yb and 25% Ta", "family": "dipole layers between amorphous silica and largely crystalline hafnia", "design": {"dopant": "Yb", "codopant": "Ta", "share": 25}, "added_cations_1e14_per_cm2": {"Ta": 1.81, "Yb": 5.44}, "method": "Learned potentials made this structure. NEP89 quenched the two films, and PET-MAD relaxed them, and then, with every mass set to 25 u, melted the middle of the stack at 5000 K, held it at 3200 K for 4.5 ps, cooled it to 1400 K in 9 ps and then to 100 K, and relaxed it. r²SCAN in VASP at 420 eV (PAW, Γ point, dipole correction) then relaxed it for up to 12 steps, towards 0.12 eV/Å. Atoms tagged 0 stayed where the potentials put them, and those tagged 2 moved as one body. A threshold shift is the vacuum step of a blank, which is the same stack with a layer of HfO₂, less this stack's. The learned potential is poor for open 4f shells, so it melted Lu in place of Yb, and only the DFT relaxation tells the two apart. There Yb is trivalent, with its 4f electrons held in the core, so their levels are left out of the gap. Our DFT code has no PAW file of Eu, Gd or Yb with 4f in the core, so VASP calculated these cells. The undoped ones are our DFT code's.", "check_against_measurements": "This method missed its check: for six elements, differences between mean shifts were 0.32 V off, where 0.25 was allowed and predicting no change gives 0.44. That supports a large change's direction, and not its size. The other quantities are unchecked. No measured shift was compared for Yb.", "limits": "There is no silicon channel, gate metal or fixed charge, and the layer was put at the interface by hand. The potentials have no explicit long-range electrostatics. PET-MAD's energies favour large dipoles more than r²SCAN's do, so it probably exaggerates differences between layers. The slab's free faces can set its gap. The melt's height is fixed by an assumed volume for each oxide, which the added thickness mostly repeats.", "note": "This is one small glass. Its step scatters from glass to glass by 0.6 to 1.2 V, depending on the layer, so only the mean of many is a prediction. A state's shares are of its weight inside VASP's PAW spheres, and another division would give other shares.", "zero_of_the_shifts": "The blank only adds HfO₂ to HfO₂, which should shift nothing, yet its vacuum step lies 0.26 ± 0.05 V from that of the stack with no layer, for an unknown cause. So the zero of these shifts is unsure by about that much, and those from the blank were mostly more negative than the measured ones.", "threshold_shift_of_all_cells_V": {"mean": 0.003, "standard_error": 0.075, "cells": 128, "mean_from_the_stack_with_no_layer": 0.268}, "r2SCAN": {"vacuum_step_hafnia_less_silica_eV": -0.678, "slab_gap_eV": 3.496, "highest_filled_state_shares": {"O": 0.93, "Si": 0.0, "Hf": 0.07, "Ta": 0.0, "Yb": 0.0}, "lowest_empty_state_shares": {"O": 0.15, "Si": 0.01, "Hf": 0.12, "Ta": 0.66, "Yb": 0.06}, "threshold_shift_V": -0.661, "largest_force_left_eV_per_angstrom": 0.117, "dopants": {"Ta": {"effective_coordination_number": 5.53, "oxygen_bond_angstrom": 1.983, "share_of_its_oxygens_on_Si": 0.17, "share_of_its_oxygens_on_Hf": 0.75}, "Yb": {"effective_coordination_number": 5.18, "oxygen_bond_angstrom": 2.204, "share_of_its_oxygens_on_Si": 0.55, "share_of_its_oxygens_on_Hf": 0.45}}, "Si_O_Si_bridges": 41, "oxygens_on_one_Si": 14, "O_O_bonds": 0}, "structure_from_the_learned_potentials": {"cell_angstrom": [10.5, 10.5, 30.0], "elements": "O Si O O O O Si O O O Si O O O Si O O Si O Si O Si O O O Si O Si Si O Si Si O O O O Si O O O O O Si O O O O O Si Si Si Si O O O O O O O O Si O O Si Si Si O O Si O Si O Hf O O O Hf Hf Hf O O O Hf Hf O O O Hf Hf O O Hf O O O O Hf O O Hf Hf Hf O O O O O O Hf O Hf O O O O O Hf O Hf Hf O Hf O Hf O O O O O O Hf O Hf O O O O O Hf Hf O O O O O O Ta O O O Yb O O Yb O O O Ta O Yb Yb Yb O O Yb O", "tags": "1010111101100101101110101000101111011100001000010010101001000001011011002222222111221221121211111221122211222111212121212121212122112212121112111111111111111111111111", "positions_angstrom": [[6.954, 2.527, 11.078], [9.276, 6.598, 9.074], [0.42, 9.746, 12.068], [2.996, 5.014, 5.357], [8.313, 0.889, 12.563], [7.784, 5.995, 13.012], [7.424, 5.557, 14.549], [7.812, 3.291, 13.356], [1.563, 6.036, 7.088], [8.691, 6.517, 10.612], [8.273, 2.588, 12.016], [9.256, 2.443, 7.642], [2.486, 1.594, 9.081], [10.467, 9.012, 14.64], [8.118, 1.306, 7.531], [10.047, 7.325, 12.677], [8.486, 4.71, 15.481], [5.619, 5.34, 8.628], [2.887, 0.371, 11.533], [1.294, 0.602, 12.004], [7.321, 8.817, 17.706], [3.418, 9.474, 7.611], [4.106, 3.295, 13.217], [8.483, 7.932, 8.556], [1.588, 1.122, 13.501], [4.455, 5.193, 6.06], [5.246, 6.572, 5.698], [1.819, 4.564, 6.424], [3.442, 0.645, 10.02], [4.248, 5.209, 7.718], [4.717, 3.797, 14.674], [0.563, 3.155, 10.553], [3.71, 6.171, 12.97], [9.523, 3.284, 11.222], [0.328, 7.123, 9.02], [6.644, 10.298, 10.834], [0.471, 8.548, 13.166], [1.767, 3.967, 11.221], [0.644, 3.569, 8.929], [4.739, 2.2, 7.774], [10.146, 8.079, 6.646], [4.772, 8.794, 7.035], [7.175, 10.14, 12.34], [6.522, 4.073, 8.109], [7.016, 1.912, 6.497], [3.622, 9.763, 9.214], [6.17, 6.789, 8.156], [4.802, 1.479, 10.269], [5.922, 2.996, 7.018], [5.887, 7.631, 6.782], [6.405, 1.283, 10.229], [8.675, 8.676, 7.13], [0.398, 2.037, 17.097], [8.685, 10.321, 7.179], [0.673, 1.54, 10.88], [0.257, 4.085, 6.321], [2.465, 3.141, 6.946], [5.941, 0.114, 13.344], [2.119, 8.528, 7.464], [7.323, 1.287, 8.945], [10.026, 3.853, 7.775], [3.101, 0.407, 6.878], [5.366, 3.873, 5.758], [2.07, 5.031, 16.049], [0.922, 7.451, 7.527], [8.524, 7.13, 12.12], [4.074, 8.022, 15.018], [9.201, 5.213, 8.175], [3.087, 7.191, 13.986], [5.15, 5.19, 10.15], [3.167, 1.871, 7.626], [7.318, 8.254, 6.292], [9.848, 2.423, 23.113], [8.493, 9.427, 24.574], [3.242, 5.923, 24.584], [8.493, 5.923, 24.575], [9.861, 5.922, 23.107], [7.191, 4.17, 24.213], [9.861, 9.424, 23.105], [10.011, 7.294, 18.077], [6.478, 7.146, 19.654], [6.978, 9.53, 20.921], [1.946, 7.673, 24.214], [7.198, 7.674, 24.205], [9.588, 3.916, 18.484], [8.434, 0.687, 22.624], [6.043, 2.425, 24.642], [0.366, 2.156, 19.114], [8.436, 4.011, 20.383], [3.185, 4.166, 22.633], [9.244, 0.787, 18.931], [1.938, 0.675, 24.221], [7.521, 7.046, 15.295], [4.258, 9.169, 20.682], [9.803, 9.881, 17.03], [2.184, 6.478, 15.213], [3.22, 7.53, 16.98], [0.79, 2.423, 24.643], [5.714, 4.171, 22.829], [5.87, 9.049, 19.443], [3.132, 4.214, 20.555], [4.608, 5.924, 23.111], [0.465, 4.171, 22.83], [6.053, 5.928, 24.633], [1.487, 0.411, 18.976], [9.753, 2.472, 20.875], [3.197, 7.675, 22.629], [5.712, 0.677, 22.829], [4.596, 2.425, 23.12], [1.257, 7.909, 19.747], [3.108, 0.19, 17.593], [7.169, 2.392, 20.667], [6.054, 9.422, 24.635], [3.438, 4.25, 15.627], [5.723, 7.675, 22.817], [4.302, 4.227, 18.876], [7.191, 0.676, 24.212], [4.394, 2.6, 20.939], [4.608, 9.425, 23.113], [0.479, 5.853, 19.238], [3.234, 2.426, 24.602], [2.989, 7.558, 20.639], [8.435, 4.164, 22.625], [8.129, 0.552, 20.639], [0.801, 5.927, 24.638], [4.412, 5.873, 20.914], [3.242, 9.426, 24.585], [1.54, 3.699, 19.451], [0.464, 0.678, 22.83], [3.183, 0.687, 22.634], [5.558, 2.554, 19.353], [9.621, 5.63, 20.687], [1.94, 4.17, 24.22], [8.485, 2.425, 24.593], [5.269, 2.327, 15.139], [0.475, 7.674, 22.82], [7.874, 2.251, 16.775], [8.448, 7.676, 22.62], [0.107, 9.329, 18.973], [7.94, 0.272, 17.408], [9.609, 2.036, 14.938], [0.8, 9.421, 24.636], [3.843, 7.175, 18.874], [6.788, 4.421, 19.154], [4.211, 1.6, 18.257], [1.896, 8.924, 17.247], [9.529, 3.3, 16.329], [1.854, 5.805, 20.737], [7.4, 10.184, 15.543], [2.825, 0.668, 15.705], [3.872, 1.129, 13.822], [4.558, 9.256, 17.468], [7.773, 8.605, 12.405], [0.603, 0.534, 15.406], [2.074, 5.759, 17.522], [0.663, 4.333, 15.822], [2.055, 8.193, 13.253], [5.436, 5.867, 18.847], [9.779, 9.658, 20.778], [6.075, 8.463, 15.94], [7.292, 1.665, 14.612], [3.712, 4.655, 11.566], [5.908, 4.914, 14.651], [6.57, 0.599, 18.915], [9.258, 7.992, 16.258], [5.319, 6.509, 17.076]]}, "structure_after_r2SCAN": {"cell_angstrom": [10.5, 10.5, 30.0], "elements": "O Si O O O O Si O O O Si O O O Si O O Si O Si O Si O O O Si O Si Si O Si Si O O O O Si O O O O O Si O O O O O Si Si Si Si O O O O O O O O Si O O Si Si Si O O Si O Si O Hf O O O Hf Hf Hf O O O Hf Hf O O O Hf Hf O O Hf O O O O Hf O O Hf Hf Hf O O O O O O Hf O Hf O O O O O Hf O Hf Hf O Hf O Hf O O O O O O Hf O Hf O O O O O Hf Hf O O O O O O Ta O O O Yb O O Yb O O O Ta O Yb Yb Yb O O Yb O", "tags": "1010111101100101101110101000101111011100001000010010101001000001011011002222222111221221121211111221122211222111212121212121212122112212121112111111111111111111111111", "positions_angstrom": [[7.054, 2.502, 11.159], [9.276, 6.598, 9.074], [0.719, 9.818, 12.228], [2.996, 5.014, 5.357], [8.538, 0.916, 12.567], [8.22, 5.978, 13.076], [7.893, 5.513, 14.611], [8.122, 3.294, 13.396], [1.563, 6.036, 7.088], [8.817, 6.552, 10.643], [8.432, 2.587, 12.02], [9.256, 2.443, 7.642], [2.486, 1.594, 9.081], [10.927, 8.904, 14.719], [8.118, 1.306, 7.531], [10.419, 7.366, 12.597], [8.907, 4.588, 15.541], [5.619, 5.34, 8.628], [3.082, 0.393, 11.534], [1.566, 0.686, 12.132], [8.079, 8.762, 17.583], [3.418, 9.474, 7.611], [4.497, 3.296, 13.209], [8.483, 7.932, 8.556], [2.018, 1.176, 13.602], [4.455, 5.193, 6.06], [5.246, 6.572, 5.698], [1.819, 4.564, 6.424], [3.515, 0.666, 9.998], [4.248, 5.209, 7.718], [5.158, 3.822, 14.64], [0.664, 3.201, 10.564], [4.052, 6.133, 13.002], [9.603, 3.299, 11.138], [0.328, 7.123, 9.02], [6.772, 10.313, 10.956], [0.863, 8.529, 13.21], [1.865, 4.053, 11.197], [0.644, 3.569, 8.929], [4.739, 2.2, 7.774], [10.146, 8.079, 6.646], [4.772, 8.794, 7.035], [7.441, 10.133, 12.418], [6.522, 4.073, 8.109], [7.016, 1.912, 6.497], [3.622, 9.763, 9.214], [6.17, 6.789, 8.156], [4.902, 1.466, 10.225], [5.922, 2.996, 7.018], [5.887, 7.631, 6.782], [6.5, 1.268, 10.29], [8.675, 8.676, 7.13], [1.059, 2.046, 17.044], [8.685, 10.321, 7.179], [0.859, 1.633, 11.065], [0.257, 4.085, 6.321], [2.465, 3.141, 6.946], [6.274, 0.002, 13.53], [2.119, 8.528, 7.464], [7.323, 1.287, 8.945], [10.026, 3.853, 7.775], [3.101, 0.407, 6.878], [5.366, 3.873, 5.758], [2.56, 5.067, 16.076], [0.922, 7.451, 7.527], [8.854, 7.151, 12.163], [4.642, 8.006, 14.964], [9.201, 5.213, 8.175], [3.542, 7.227, 14.01], [5.203, 5.196, 10.154], [3.167, 1.871, 7.626], [7.318, 8.254, 6.292], [10.824, 2.314, 23.079], [9.469, 9.318, 24.54], [4.219, 5.814, 24.549], [9.469, 5.814, 24.541], [10.837, 5.813, 23.072], [8.168, 4.062, 24.178], [10.837, 9.315, 23.07], [10.783, 7.311, 18.205], [7.341, 7.073, 19.502], [7.911, 9.378, 20.876], [2.922, 7.564, 24.179], [8.174, 7.565, 24.17], [10.281, 3.757, 18.494], [9.411, 0.578, 22.589], [7.019, 2.316, 24.607], [1.152, 2.132, 19.084], [9.269, 3.924, 20.408], [4.161, 4.057, 22.598], [10.075, 0.684, 18.921], [2.914, 0.566, 24.186], [8.106, 6.996, 15.35], [5.168, 9.053, 20.647], [10.536, 9.783, 17.044], [2.712, 6.542, 15.302], [3.973, 7.451, 16.993], [1.767, 2.314, 24.609], [6.69, 4.062, 22.794], [6.76, 8.974, 19.419], [4.03, 4.098, 20.524], [5.585, 5.815, 23.077], [1.441, 4.062, 22.796], [7.029, 5.82, 24.599], [2.302, 0.426, 18.922], [10.628, 2.385, 20.863], [4.173, 7.566, 22.595], [6.689, 0.568, 22.794], [5.572, 2.316, 23.086], [2.1, 7.87, 19.843], [3.887, 0.133, 17.59], [8.061, 2.281, 20.595], [7.03, 9.313, 24.6], [3.875, 4.25, 15.59], [6.7, 7.566, 22.783], [5.14, 4.104, 18.818], [8.168, 0.567, 24.178], [5.336, 2.521, 20.89], [5.584, 9.316, 23.078], [1.36, 5.942, 19.334], [4.21, 2.317, 24.567], [3.874, 7.472, 20.644], [9.412, 4.055, 22.59], [9.017, 0.439, 20.645], [1.778, 5.818, 24.603], [5.324, 5.774, 20.859], [4.218, 9.317, 24.551], [2.411, 3.554, 19.488], [1.441, 0.569, 22.795], [4.16, 0.578, 22.6], [6.457, 2.466, 19.277], [10.515, 5.51, 20.707], [2.916, 4.061, 24.185], [9.461, 2.316, 24.558], [5.714, 2.358, 15.12], [1.451, 7.565, 22.786], [8.402, 2.232, 16.961], [9.424, 7.567, 22.585], [0.978, 9.286, 18.952], [8.715, 0.223, 17.415], [10.052, 1.951, 15.066], [1.777, 9.312, 24.602], [4.595, 7.042, 18.854], [7.61, 4.369, 19.2], [5.111, 1.464, 18.188], [2.674, 8.846, 17.408], [10.082, 3.281, 16.437], [2.782, 5.722, 20.737], [8.02, 10.269, 15.562], [3.396, 0.569, 15.733], [4.323, 1.124, 13.876], [5.301, 9.162, 17.406], [8.085, 8.617, 12.462], [1.157, 0.481, 15.491], [2.704, 5.715, 17.576], [1.107, 4.453, 15.857], [2.466, 8.194, 13.268], [6.223, 5.791, 18.793], [10.697, 9.602, 20.777], [6.706, 8.553, 15.805], [7.772, 1.732, 14.772], [3.851, 4.628, 11.612], [6.34, 4.943, 14.662], [7.402, 0.463, 18.939], [9.835, 7.88, 16.42], [5.987, 6.45, 17.016]]}, "run_times": ["melt and quench of 2 cells with the learned potential PET-MAD, 64 runs (166 atoms): 2,061 to 5,567 s each on 4 vCPUs (AMD EPYC, Intel Xeon).", "r²SCAN relaxation in VASP, 128 runs (166 atoms): 935 to 7,889 s each on 16 vCPUs (AMD EPYC, Intel Xeon).", "HSE06 single point in VASP, 4 runs (166 atoms): 1,552 to 1,945 s each on 16 vCPUs (AMD EPYC)."]}